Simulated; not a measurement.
{"material": "amorphous SiO₂/largely crystalline HfO₂ with an oxide layer of 75% Be and 25% Ca", "family": "dipole layers between amorphous silica and largely crystalline hafnia", "design": {"dopant": "Be", "codopant": "Ca", "share": 25}, "added_cations_1e14_per_cm2": {"Be": 5.44, "Ca": 1.81}, "method": "Learned potentials made this structure. NEP89 quenched the two films, and PET-MAD relaxed them, and then, with every mass set to 25 u, melted the middle of the stack at 5000 K, held it at 3200 K for 4.5 ps, cooled it to 1400 K in 9 ps and then to 100 K, and relaxed it. r²SCAN at 500 eV (PAW, Γ point, dipole correction) then relaxed it for up to 12 steps, towards 0.12 eV/Å. Atoms tagged 0 stayed where the potentials put them, and those tagged 2 moved as one body. The undoped stacks' and crystalline oxides' values were calculated beforehand in the DFT code, with the same PAW files. A threshold shift is the vacuum step of a blank, which is the same stack with a layer of HfO₂, less this stack's.", "check_against_measurements": "This method missed its check: for six elements, differences between mean shifts were 0.32 V off, where 0.25 was allowed and predicting no change gives 0.44. That supports a large change's direction, and not its size. The other quantities are unchecked. No measured shift was compared for Be. No measured shift was compared for Ca.", "limits": "There is no silicon channel, gate metal or fixed charge, and the layer was put at the interface by hand. The potentials have no explicit long-range electrostatics. PET-MAD's energies favour large dipoles more than r²SCAN's do, so it probably exaggerates differences between layers. The slab's free faces can set its gap. The melt's height is fixed by an assumed volume for each oxide, which the added thickness mostly repeats.", "note": "This is one small glass. Its step scatters from glass to glass by 0.6 to 1.2 V, depending on the layer, so only the mean of many is a prediction. A state's shares are as the DFT code divides it among the atoms, and another division would give other shares.", "zero_of_the_shifts": "The blank only adds HfO₂ to HfO₂, which should shift nothing, yet its vacuum step lies 0.26 ± 0.05 V from that of the stack with no layer, for an unknown cause. So the zero of these shifts is unsure by about that much, and those from the blank were mostly more negative than the measured ones. This layer's mean shift is negative from the blank and positive from the stack with no layer, so the calculation doesn't show which way it moves a threshold.", "threshold_shift_of_all_cells_V": {"mean": -0.222, "standard_error": 0.069, "cells": 128, "mean_from_the_stack_with_no_layer": 0.042}, "r2SCAN": {"vacuum_step_hafnia_less_silica_eV": -2.001, "slab_gap_eV": 3.825, "highest_filled_state_shares": {"O": 0.95, "Si": 0.0, "Hf": 0.04, "Ca": 0.0, "Be": 0.01}, "lowest_empty_state_shares": {"O": 0.41, "Si": 0.01, "Hf": 0.57, "Ca": 0.0, "Be": 0.0}, "threshold_shift_V": 0.587, "largest_force_left_eV_per_angstrom": 0.071, "dopants": {"Be": {"effective_coordination_number": 3.22, "oxygen_bond_angstrom": 1.589, "share_of_its_oxygens_on_Si": 0.67, "share_of_its_oxygens_on_Hf": 0.5}, "Ca": {"effective_coordination_number": 4.78, "oxygen_bond_angstrom": 2.35, "share_of_its_oxygens_on_Si": 0.82, "share_of_its_oxygens_on_Hf": 0.36}}, "Si_O_Si_bridges": 36, "oxygens_on_one_Si": 23, "O_O_bonds": 0}, "structure_from_the_learned_potentials": {"cell_angstrom": [10.5, 10.5, 28.0], "elements": "O O O O O Si Si O Si Si Si O Si Si O O O Si O Si Si O O Si Si Si O O O O O Si O O O O O O O O Si O O O Si O O O O O O O O Si O O O Si Si O Si Si Si O Si O Si O O O O O Hf O O O Hf O Hf O O O O O O O Hf O O O Hf Hf O O O O Hf O O O O O O Hf Hf O Hf O Hf O O Hf O O Hf Hf O O Hf O Hf O Hf O Hf O Hf O O Hf O Hf O O Hf O O O O O O O Hf Hf O Ca O O Be O Be O O Be Be Be O Ca Be O", "tags": "1010110000001111001011010011000100110011101000010101110010110100101101102112222212121122122122212121111111122221112221122112111222121212212112111111111111111111", "positions_angstrom": [[8.169, 7.773, 11.504], [6.463, 9.793, 5.38], [5.555, 8.012, 11.994], [7.145, 3.904, 5.76], [2.994, 8.248, 11.069], [8.686, 0.964, 10.606], [5.062, 9.721, 6.218], [4.737, 3.018, 6.304], [2.286, 0.317, 6.297], [1.471, 7.931, 7.566], [6.609, 5.971, 8.653], [3.157, 4.156, 8.034], [2.868, 3.404, 15.021], [6.71, 7.731, 10.894], [1.557, 8.259, 9.158], [3.397, 4.855, 14.619], [5.326, 6.929, 8.278], [5.747, 4.28, 6.495], [1.341, 3.146, 14.646], [3.699, 2.698, 7.493], [9.606, 8.534, 11.715], [5.41, 3.936, 12.696], [3.79, 0.089, 5.661], [7.72, 4.271, 15.067], [8.681, 3.822, 6.328], [6.807, 9.943, 8.647], [9.394, 10.064, 11.063], [1.346, 8.589, 14.609], [4.597, 8.189, 6.108], [6.177, 4.528, 8.046], [0.676, 4.201, 8.672], [3.58, 1.691, 10.085], [8.748, 3.639, 7.948], [8.982, 10.395, 5.44], [6.472, 8.829, 9.768], [6.704, 6.137, 10.289], [1.889, 9.407, 7.009], [8.011, 6.479, 7.932], [9.715, 2.14, 9.988], [7.515, 0.662, 9.476], [2.176, 4.337, 9.353], [4.516, 2.015, 8.712], [4.863, 1.096, 17.039], [9.978, 0.842, 7.657], [9.97, 1.032, 6.041], [5.452, 10.163, 7.757], [8.366, 7.775, 5.618], [2.511, 2.952, 10.195], [2.732, 6.909, 7.314], [0.306, 7.641, 11.228], [0.962, 0.732, 5.433], [10.222, 6.578, 15.166], [9.632, 8.615, 13.335], [4.922, 2.394, 12.911], [9.45, 2.54, 5.681], [2.49, 1.681, 7.171], [8.11, 1.806, 11.879], [7.912, 9.303, 5.959], [10.241, 8.113, 14.733], [2.91, 0.244, 9.962], [9.066, 6.73, 6.672], [3.952, 8.154, 12.336], [4.341, 6.862, 6.969], [4.889, 5.607, 6.064], [8.172, 10.12, 15.583], [9.337, 5.275, 5.99], [10.074, 2.831, 8.571], [6.111, 1.489, 13.548], [0.046, 7.358, 7.002], [2.151, 5.712, 10.131], [7.295, 5.409, 13.937], [7.828, 9.237, 7.592], [9.587, 9.357, 21.08], [1.572, 5.711, 18.896], [6.146, 3.876, 15.574], [0.2, 0.607, 20.801], [6.919, 7.607, 22.171], [5.767, 2.357, 22.611], [4.328, 2.355, 21.091], [2.959, 9.349, 22.553], [9.419, 9.68, 18.991], [0.515, 5.858, 22.616], [9.032, 5.805, 18.684], [5.768, 5.86, 22.611], [9.304, 8.945, 15.816], [1.668, 1.842, 18.601], [6.919, 4.108, 22.176], [2.958, 5.852, 22.564], [0.071, 7.629, 17.868], [0.201, 4.106, 20.804], [9.584, 2.358, 21.083], [2.227, 7.562, 18.45], [2.922, 0.606, 20.606], [5.448, 4.105, 20.795], [2.959, 2.348, 22.569], [6.913, 9.206, 18.473], [9.586, 5.858, 21.079], [3.333, 3.4, 16.652], [0.516, 2.355, 22.62], [6.67, 2.294, 18.849], [6.531, 4.578, 18.237], [4.046, 2.592, 18.974], [9.4, 1.945, 18.975], [5.349, 3.037, 17.397], [8.621, 7.837, 18.447], [7.196, 6.976, 17.33], [0.16, 0.635, 18.041], [5.449, 7.604, 20.785], [4.33, 5.853, 21.09], [2.925, 7.593, 20.605], [8.206, 2.361, 22.548], [5.43, 8.075, 17.43], [8.477, 0.626, 16.864], [4.183, 6.835, 18.371], [1.667, 7.603, 22.19], [1.666, 4.102, 22.196], [8.175, 4.107, 20.592], [8.592, 0.558, 14.296], [5.223, 5.49, 14.171], [8.175, 0.611, 20.591], [6.916, 0.608, 22.174], [0.701, 3.936, 17.201], [3.356, 0.525, 18.406], [8.206, 9.358, 22.541], [2.184, 3.798, 18.432], [3.804, 8.972, 16.378], [7.64, 0.573, 18.654], [2.923, 4.095, 20.612], [0.516, 9.355, 22.618], [4.332, 9.354, 21.082], [3.498, 9.309, 13.456], [1.668, 0.603, 22.192], [0.518, 0.887, 16.136], [0.203, 7.608, 20.796], [0.004, 5.753, 17.013], [5.768, 9.357, 22.604], [8.207, 5.861, 22.543], [6.683, 9.545, 15.639], [8.177, 7.605, 20.589], [4.319, 9.401, 18.995], [1.746, 9.742, 18.287], [5.446, 0.607, 20.789], [0.041, 1.636, 14.467], [3.102, 7.526, 15.205], [2.05, 6.65, 16.572], [7.581, 4.125, 12.007], [4.446, 1.776, 11.49], [5.05, 6.847, 15.629], [7.19, 3.72, 19.309], [3.793, 2.306, 14.152], [7.656, 5.466, 17.614], [8.444, 3.094, 14.171], [3.805, 6.825, 13.273], [1.915, 9.746, 13.677], [2.51, 9.29, 9.968], [7.691, 1.58, 13.438], [8.524, 4.796, 16.368], [4.876, 0.108, 14.974], [1.573, 7.167, 10.415], [1.132, 0.487, 13.411]]}, "structure_after_r2SCAN": {"cell_angstrom": [10.5, 10.5, 28.0], "elements": "O O O O O Si Si O Si Si Si O Si Si O O O Si O Si Si O O Si Si Si O O O O O Si O O O O O O O O Si O O O Si O O O O O O O O Si O O O Si Si O Si Si Si O Si O Si O O O O O Hf O O O Hf O Hf O O O O O O O Hf O O O Hf Hf O O O O Hf O O O O O O Hf Hf O Hf O Hf O O Hf O O Hf Hf O O Hf O Hf O Hf O Hf O Hf O O Hf O Hf O O Hf O O O O O O O Hf Hf O Ca O O Be O Be O O Be Be Be O Ca Be O", "tags": "1010110000001111001011010011000100110011101000010101110010110100101101102112222212121122122122212121111111122221112221122112111222121212212112111111111111111111", "positions_angstrom": [[8.349, 7.712, 11.232], [6.463, 9.793, 5.38], [5.723, 7.976, 12.031], [7.145, 3.904, 5.76], [3.23, 8.21, 10.846], [8.748, 0.924, 10.53], [5.062, 9.721, 6.218], [4.737, 3.018, 6.304], [2.286, 0.317, 6.297], [1.471, 7.931, 7.566], [6.609, 5.971, 8.653], [3.157, 4.156, 8.034], [2.889, 3.299, 14.795], [6.813, 7.716, 10.849], [1.534, 8.244, 9.151], [3.424, 4.76, 14.414], [5.326, 6.929, 8.278], [5.747, 4.28, 6.495], [1.378, 3.014, 14.38], [3.699, 2.698, 7.493], [9.705, 8.528, 11.644], [5.504, 3.787, 12.516], [3.79, 0.089, 5.661], [7.714, 4.123, 14.9], [8.681, 3.822, 6.328], [6.807, 9.943, 8.647], [9.492, 10.043, 10.979], [1.314, 8.398, 14.424], [4.597, 8.189, 6.108], [6.177, 4.528, 8.046], [0.676, 4.201, 8.672], [3.553, 1.649, 10.038], [8.748, 3.639, 7.948], [8.982, 10.395, 5.44], [6.469, 8.842, 9.779], [6.705, 6.123, 10.278], [1.889, 9.407, 7.009], [8.011, 6.479, 7.932], [9.752, 2.136, 9.956], [7.548, 0.66, 9.432], [2.182, 4.32, 9.352], [4.516, 2.015, 8.712], [4.86, 0.903, 16.829], [9.978, 0.842, 7.657], [9.97, 1.032, 6.041], [5.452, 10.163, 7.757], [8.366, 7.775, 5.618], [2.516, 2.936, 10.195], [2.732, 6.909, 7.314], [0.533, 7.724, 11.346], [0.962, 0.732, 5.433], [10.17, 6.407, 14.984], [9.521, 8.511, 13.255], [4.996, 2.262, 12.78], [9.45, 2.54, 5.681], [2.49, 1.681, 7.171], [8.156, 1.73, 11.8], [7.912, 9.303, 5.959], [10.213, 7.951, 14.596], [2.838, 0.236, 9.851], [9.066, 6.73, 6.672], [4.073, 8.057, 12.179], [4.341, 6.862, 6.969], [4.889, 5.607, 6.064], [8.194, 9.97, 15.373], [9.337, 5.275, 5.99], [10.087, 2.829, 8.54], [6.156, 1.337, 13.43], [0.046, 7.358, 7.002], [2.156, 5.692, 10.138], [7.337, 5.282, 13.778], [7.828, 9.237, 7.592], [9.534, 9.163, 20.826], [1.512, 5.509, 18.633], [6.144, 3.732, 15.373], [0.146, 0.413, 20.547], [6.865, 7.413, 21.918], [5.714, 2.163, 22.357], [4.274, 2.161, 20.837], [2.906, 9.155, 22.299], [9.368, 9.503, 18.741], [0.462, 5.664, 22.363], [9.005, 5.639, 18.479], [5.714, 5.666, 22.357], [9.305, 8.788, 15.714], [1.629, 1.644, 18.359], [6.866, 3.914, 21.923], [2.904, 5.658, 22.311], [0.059, 7.441, 17.644], [0.147, 3.912, 20.55], [9.531, 2.164, 20.829], [2.179, 7.382, 18.195], [2.868, 0.412, 20.352], [5.394, 3.911, 20.541], [2.905, 2.154, 22.316], [6.867, 9.016, 18.219], [9.532, 5.664, 20.826], [3.322, 3.256, 16.427], [0.462, 2.161, 22.366], [6.628, 2.104, 18.635], [6.514, 4.388, 18.015], [4.004, 2.403, 18.725], [9.357, 1.765, 18.738], [5.327, 2.856, 17.173], [8.594, 7.667, 18.17], [7.155, 6.766, 17.114], [0.106, 0.458, 17.788], [5.395, 7.41, 20.531], [4.277, 5.659, 20.836], [2.872, 7.399, 20.351], [8.153, 2.167, 22.295], [5.377, 7.853, 17.218], [8.478, 0.484, 16.651], [4.147, 6.603, 18.154], [1.614, 7.409, 21.936], [1.612, 3.908, 21.942], [8.122, 3.913, 20.338], [8.654, 0.422, 14.117], [5.263, 5.376, 13.922], [8.121, 0.417, 20.338], [6.862, 0.414, 21.92], [0.681, 3.713, 16.942], [3.303, 0.328, 18.162], [8.153, 9.164, 22.287], [2.152, 3.6, 18.187], [3.749, 8.745, 16.171], [7.58, 0.38, 18.408], [2.869, 3.901, 20.358], [0.463, 9.161, 22.364], [4.279, 9.16, 20.829], [3.493, 9.126, 13.315], [1.614, 0.409, 21.938], [0.567, 0.722, 15.896], [0.15, 7.414, 20.542], [-0.009, 5.537, 16.815], [5.714, 9.163, 22.35], [8.154, 5.667, 22.29], [6.71, 9.396, 15.379], [8.124, 7.411, 20.335], [4.253, 9.194, 18.749], [1.693, 9.556, 18.052], [5.392, 0.413, 20.535], [0.099, 1.473, 14.232], [3.077, 7.299, 14.954], [2.028, 6.444, 16.333], [7.739, 4.014, 11.877], [4.458, 1.619, 11.403], [5.048, 6.707, 15.394], [7.175, 3.513, 19.063], [3.852, 2.2, 13.996], [7.644, 5.283, 17.423], [8.45, 2.955, 14.02], [3.848, 6.664, 12.992], [1.901, 9.534, 13.483], [2.551, 9.268, 9.887], [7.73, 1.478, 13.328], [8.521, 4.617, 16.204], [4.874, -0.076, 14.777], [1.666, 7.166, 10.39], [1.162, 0.294, 13.184]]}, "run_times": ["melt and quench of 2 cells with the learned potential PET-MAD, 64 runs (160 atoms): 3,147 to 11,234 s each on 4 vCPUs (AMD EPYC, Intel Xeon).", "r²SCAN relaxation, 128 runs (160 atoms): 100 to 1,109 s each on 16 vCPUs (AMD EPYC, Intel Xeon).", "HSE06 single point, 4 runs (160 atoms): 388 to 697 s each on 16 vCPUs (AMD EPYC, Intel Xeon)."]}